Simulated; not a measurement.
{"formula": "CsBe2VF8", "space_group": "R-3", "property": "Bader charges", "method": {"name": "r²SCAN+U (U = 1 eV on V), with Bader's analysis of the density", "program": "our DFT code", "known_error": "In our tests on over 100 crystals, our DFT code's and VASP's mean charges of an element differed by 0.01 e in the median, and by about 0.3 e at most, in perchlorates, where our DFT code's match a calculation with all the electrons."}, "notes": ["Sites are numbered by element in the order of the structure's list, and are given only where an element's atoms differ by 0.05 e or more.", "A Bader charge is not an oxidation state: in a salt it's usually smaller, and in an alloy it also counts how the atoms share the space.", "Our own script averages the atoms' charges, and gives any maximum of the density on a bond between two like atoms of a non-metal or metalloid to those atoms.", "The remaining notes are on the crystal's structure and ground state.", "In our tests on five chlorides and bromides, the gap in r²SCAN with a U was up to 1.5 eV too narrow. We have tested no fluoride, whose gap may be several eV too narrow.", "r²SCAN+U can choose the wrong magnetic order, or give one to a crystal that really has none."], "caution": "The crystal's structure or ground state is in some doubt; see the notes after the results.", "values": {"mean_charges_e": {"Cs": 0.95, "Be": 1.78, "V": 2.17, "F": -0.84}, "charges_of_unlike_sites_e": {"F1": -0.9, "F2": -0.82}, "mean_basin_volumes_Å3": {"Cs": 37.2, "Be": 1.3, "V": 7.7, "F": 15.7}}, "structure": {"cell": {"a": 4.906, "c": 25.697}, "sites": [["Cs", "3a", 0, 0, 0], ["Be", "6c", 0, 0, 0.2328], ["V", "3b", 0, 0, 0.5], ["F", "6c", 0, 0, 0.2907], ["F", "18f", 0.0139, 0.3921, 0.8775]], "relaxed_in": "r²SCAN+U (U = 1 eV on V)", "starting_structure": "a calculated one from the Alexandria database"}, "ground_state": {"method": "r²SCAN+U", "program": "our DFT code", "energy_above_hull_meV_per_atom": 5, "magnetic_order": "ferromagnetic", "kind_of_order_is_decided_in_this_method": false}, "notes_on_the_results": {"notes": ["The basins leave out 3% of the cell, where the density is under 0.001 electrons per bohr³.", "The remaining notes are on the crystal's structure and ground state.", "The magnetic order is undecided, since the lowest states are too close to rank with confidence."]}, "run_times": {"this_property": ["Our DFT code, r²SCAN+U single point with Bader charges (12 atoms, 256 k-points, spin-polarised): 6 s on 16 vCPUs (AMD EPYC)."]}}